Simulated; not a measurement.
{"property": "migration barrier of a dopant or an impurity", "host": "Si3N4", "host_structure": "β-phase", "guest": "In", "defect": "interstitial In", "charge": 1, "unpaired_electrons": 0, "choice_of_charge": "A rough first look in r²SCAN tried the charges +3 and +1. This one was taken as the lowest of those over part of the gap. It needn't be the stable one at a given Fermi level.", "definition": "The highest point of the lowest path that was found on which the guest can travel without end in at least one direction, counted from the defect's lowest form (a form is a relaxed local minimum), at a fixed charge and spin. As for diffusion in equilibrium, the path needn't pass through that form, though a guest that starts there has to get out of it first. The guest may take a host atom's site while that atom stays beside it (within 3.3 Å for the lowest form, unless the path has a lower one, and about 4.3 Å on the way, or 0.3 Å more in the larger cell). It leaves out the energy to form the defect, and any trapping at others.", "method": "Plane-wave PAW DFT in our DFT code, on the host's r²SCAN lattice, with the supercell fixed and all atoms free. Forms were relaxed from many starts and joined by climbing-image elastic bands, in r²SCAN at 420 eV, in 126 sites with one mean-value k-point. The search then went on from its low forms and hops in 280 sites with the Γ point. In all it took 65 relaxations and 46 bands in r²SCAN. r²SCAN's barrier is from single points on the deciding structures, at 520 eV with one mean-value k-point. HSE06's adds to each of those the change from r²SCAN to HSE06 in the 126-site cell, where both relaxed the forms and the bands. HSE06 had no search of its own. The barrier has no spin polarisation. Single points at 420 eV, with the searches' k-points, then tested the lowest form and the highest saddle against r²SCAN's triplet and, if that lay under 2.5 eV above, against a start with opposite spins. Warnings about magnetism can come from those. A charged cell has a uniform background, and no correction, which would nearly cancel in a barrier. There is no zero-point, thermal, spin–orbit or added dispersion term.", "known_errors": "Against measured barriers of interstitials, r²SCAN missed 13 in covalent semiconductors, mostly silicon, by 0.11 eV on average (at worst 0.75 too low); 5 of H, Li and He in TiO₂, SnO₂ and In₂O₃ by 0.42 eV on average (at worst 1.15 too low); and 10 loosely measured ones, most in nitrides, by 0.43 eV on average (at worst 1.15 too low). HSE06 did about as well. None was of a halogen or in HfO₂, ZrO₂ or Al₂O₃, and a measured barrier can include trapping or be along a harder direction. The search can miss a lower form or path. A second one, with other random starts and twice the effort, moved 3 of 97 barriers by over 0.1 eV. VASP, on the same structures, came within 0.02 eV of 18 r²SCAN barriers of closed-shell defects in hosts with a gap, on average, and 0.11 at worst.", "migration_barrier_eV": {"r2SCAN": 0.05, "HSE06": 0.05}, "r2SCAN_barrier_is_for_travel": "along [0 0 1]", "directions": {"about": "These are r²SCAN's as relaxed, and those by extent count from form A. Directions and planes are in the conventional cell, and stand for their equivalents, which together may span more dimensions than one path does. All but the lowest had a lighter search, and so are upper bounds.", "r2SCAN_barriers_by_extent_of_travel_eV": {"along [0 0 1]": 0.05}}, "path": {"about": "Structures and energies here are r²SCAN's as relaxed, before the final single points, and energies count from form A. A letter stands for all of a form's copies by symmetry, and a hop may be taken either way. Up to five of the lowest forms are listed, with those on the path. Other atoms than those named may lie well off their sites.", "forms": {"A": {"r2SCAN_energy_eV": 0.0, "is": "In between the sites. Nearest to the guest are 3 N at 2.54 Å, 3 Si at 2.79 Å, 6 N at 2.82 Å and at least 6 Si at 3.11 Å."}, "B": {"r2SCAN_energy_eV": 4.04, "is": "In 0.5 Å from a site of Si, with a displaced Si atom 2.7 Å from it. Nearest to the guest are 4 N at 1.93 to 2.27 Å."}, "C": {"r2SCAN_energy_eV": 7.62, "is": "In between the sites. Nearest to the guest are 2 N at 2.00 Å and 2 Si at 2.40 to 2.41 Å."}, "D": {"r2SCAN_energy_eV": 9.16, "is": "In between the sites. Nearest to the guest are 3 N at 2.08 to 2.19 Å, 5 Si at 2.30 to 2.46 Å and 2 N at 2.56 Å."}}, "hops": [{"hop": 1, "between": ["A", "A"], "largest_moves": "In by 1.4 Å", "r2SCAN_energies_along_it_eV": [0.0, 0.04, 0.05, 0.03, 0.0], "is_the_highest": true}], "a_sequence_of_hops_that_repeats": [1], "at_the_highest_saddle": "Nearest to the guest are 6 N at 2.61 Å and at least 6 Si at 2.87 Å."}, "r2SCAN_as_relaxed_by_sites_in_the_supercell_eV": {"126": 0.05, "280": 0.05, "126, for the larger cell's form and saddle": 0.05}, "structures": {"about": "The cells are the host's r²SCAN ones. The atoms are those within 4.5 Å of the guest, in Å from it, as r²SCAN relaxed them. The saddle needn't lie beside the lowest form.", "space_group": "P6_3/m (176)", "conventional_cell_ang": [[7.605, 0.0, 0.0], [-3.803, 6.587, 0.0], [0.0, 0.0, 2.906]], "supercell_ang": [[0.0, 0.0, 14.528], [15.211, 0.0, 0.0], [-7.606, 13.173, 0.0]], "lowest_form": ["In 0.00 0.00 0.00", "N -1.11 2.29 0.00", "N 2.53 -0.19 0.00", "N -1.43 -2.10 0.00", "Si -2.52 1.19 0.00", "Si 2.29 1.58 0.00", "Si 0.23 -2.78 0.00", "N -2.42 0.19 1.43", "N -2.42 0.19 -1.43", "N 1.04 -2.19 1.43", "N 1.38 2.00 1.43", "N 1.04 -2.19 -1.43", "N 1.38 2.00 -1.43", "Si -0.23 2.74 1.46", "Si -2.26 -1.57 1.46", "Si 2.48 -1.17 1.46", "Si -2.26 -1.57 -1.46", "Si 2.48 -1.17 -1.46", "Si -0.23 2.74 -1.46", "N -1.01 2.17 2.89", "N 2.39 -0.21 2.89", "N -1.37 -1.96 2.89", "N 2.39 -0.21 -2.89", "N -1.01 2.17 -2.89", "N -1.37 -1.96 -2.89", "Si -2.42 1.15 2.90", "Si 2.21 1.52 2.90", "Si 0.22 -2.68 2.90", "Si -2.43 1.15 -2.90", "Si 2.21 1.52 -2.90", "Si 0.22 -2.68 -2.90", "N -3.86 2.22 0.00", "N 3.86 2.23 0.00", "N 0.00 -4.45 0.00"], "highest_saddle": ["In 0.00 0.00 0.00", "N 2.50 -0.19 0.72", "N 1.09 -2.26 -0.72", "N 1.41 2.07 -0.72", "N -1.09 2.26 0.72", "N -1.41 -2.07 0.72", "N -2.50 0.19 -0.72", "Si 2.28 1.58 0.73", "Si 2.51 -1.19 -0.73", "Si 0.23 -2.77 0.73", "Si -0.23 2.77 -0.73", "Si -2.51 1.19 0.73", "Si -2.28 -1.58 -0.73", "N 1.02 -2.16 2.16", "N 2.38 -0.20 -2.16", "N 1.37 1.96 2.16", "N -2.38 0.20 2.16", "N -1.37 -1.96 -2.16", "N -1.02 2.16 -2.16", "Si 2.45 -1.16 2.18", "Si 2.23 1.54 -2.18", "Si -0.22 2.70 2.18", "Si 0.22 -2.70 -2.18", "Si -2.23 -1.54 2.18", "Si -2.45 1.16 -2.18", "N 2.39 -0.21 3.62", "N -1.01 2.17 3.62", "N 1.37 1.97 -3.62", "N 1.01 -2.17 -3.62", "N -1.37 -1.97 3.62", "N -2.39 0.21 -3.62"]}, "warnings_in_any_run_including_those_set_aside": {"cutoff_below_recommended": "The cutoff of 420 eV is below the recommended 500 eV.", "neb_end_point": "The first end point is at least 3.160 eV higher than another geometry on the same side of the energy maximum, so the barrier from this end point is underestimated.", "lost_moment": "An atom or the cell lost its initial magnetic moment."}, "run_times": ["a first look at one charge, with several r²SCAN relaxations side by side, in our DFT code (127 atoms): 179 s on 16 vCPUs (AMD EPYC).", "a stretch of the search, which is many r²SCAN relaxations and elastic bands, in our DFT code, 3 runs (127 to 281 atoms): 1,133 to 3,577 s each on 16 vCPUs (AMD EPYC).", "r²SCAN single point, in our DFT code, 2 runs (127 atoms): 17 to 24 s each on 16 vCPUs (AMD EPYC).", "r²SCAN single point, at the higher cutoff and on the finer mesh, in our DFT code, 2 runs (281 atoms): 43 to 54 s each on 16 vCPUs (AMD EPYC).", "relaxations in r²SCAN and then in HSE06, in our DFT code (127 atoms): 91 s on 16 vCPUs (AMD EPYC).", "elastic bands in r²SCAN and then in HSE06, with their ends' relaxations, in our DFT code (127 atoms): 325 s on 16 vCPUs (AMD EPYC).", "HSE06 single point, in our DFT code (127 atoms): 58 s on 16 vCPUs (AMD EPYC).", "r²SCAN single points that test a closed shell against spin-polarised states, in our DFT code (281 atoms): 206 s on 16 vCPUs (AMD EPYC).", "r²SCAN and HSE06 single points that test a closed shell against spin-polarised states, in our DFT code, 2 runs (127 atoms): 366 to 379 s each on 16 vCPUs (AMD EPYC)."]}